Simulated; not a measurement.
{"formula": "Pd3Cu", "space_group": "Pm-3m", "property": "Raman spectrum", "method": {"name": "harmonic modes at Γ, from force constants by perturbation theory in r²SCAN", "program": "The DFT code, with our own scripts for the modes and their symmetries", "known_error": "In our tests on 8 metals, half of 23 measured Raman lines were met within 2.1%, but three were 13 to 15% off."}, "notes": ["The k-points can move a metal's low modes far: in our tests a denser mesh raised one by half in one metal, and made a large imaginary one real in another."], "caution": "The crystal's structure or ground state is in some doubt; see the notes after the results.", "structure": {"cell": {"a": 3.837}, "sites": [["Pd", "3c", 0, 0.5, 0.5], ["Cu", "1a", 0, 0, 0]], "relaxed_in": "r²SCAN", "starting_structure": "a calculated one from the Alexandria database"}, "values": {"lines_allowed_by_symmetry": 0, "strongest_line_cm-1": null, "strongest_line_percent_of_area": null, "strongest_line_efficiency_1e-9_per_cm_per_sr": 0, "total_efficiency_1e-9_per_cm_per_sr": 0, "lines": [], "optical_modes_by_where_symmetry_allows_them": {"infrared": "2T1u", "neither Raman nor infrared": "T2u"}}, "ground_state": {"method": "r²SCAN", "program": "dft", "energy_above_hull_meV_per_atom": 0, "magnetic_order": "none"}, "notes_on_the_results": {"notes": ["There is no first-order Raman line. Weaker scattering by pairs of phonons isn't calculated.", "A separate calculation of its harmonic spectrum, by frozen waves, found no imaginary mode at its own wavevectors.", "The remaining notes are on the crystal's structure and ground state.", "Learned potentials relaxed some other structures of this formula and put them higher, and DFT didn't calculate them, so one may still be lower."]}, "run_times": {"this_property": ["r²SCAN DFPT Γ-point phonons with their ground state (4 atoms, 3,456 k-points): 3.4 min on 16 vCPUs (Intel Xeon)."]}}